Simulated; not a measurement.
{"formula": "BaZnP2O7", "space_group": "P-1", "property": "point defect", "of": {"defect": "interstitial Ba"}, "method": {"name": "DD-RSH-CAM supercell at one k-point, with the atoms held where r²SCAN left them after a search in PBEsol, and corrected for its size", "program": "VASP 6.6.1, with our DFT code for the band gap and the permittivities, and pydefect 0.10.1 for the correction"}, "notes": ["Charges from +2 to 0 were calculated, in a supercell of 88 atoms whose images lie 10.3 Å apart. There, at one mean-value k-point, away from Γ, VASP relaxed seven defect structures with PBEsol, and then, with r²SCAN, the best at each charge that the defect held. A relaxation stops, often at its first step in the second functional, once it is predicted to gain under 4 meV more in the first or 8 meV in the second, and that gain is counted. One that runs out of steps may have up to 50 meV left. The size correction (after Kumagai and Oba) uses a static permittivity of 7.0 to 10.5 by axis.", "In our tests on nine oxides of Zn, Cd or main-group metals, DD-RSH-CAM's gap was always wider than the measured one, by 0.7 eV on average. So this gap may be too wide, and levels may lie nearer one edge or both than is given.", "The remaining notes are on the crystal's structure and ground state.", "The gap in r²SCAN is typically 20 to 30% too narrow, by our tests."], "caution": "Some of these results are doubtful; see the notes after them.", "values": {"host_band_gap_eV": 8.97, "stable_charges": [2, 1, 0], "further_charges_may_be_stable": true, "transition_levels": [{"charges": "+2/+1", "above_valence_band_eV": 5.25, "below_conduction_band_eV": 3.72}, {"charges": "+1/0", "above_valence_band_eV": 6.12, "below_conduction_band_eV": 2.85}]}, "structure": {"cell": {"a": 5.311, "b": 7.357, "c": 7.595, "alpha": 102.57, "beta": 92.5, "gamma": 94.11}, "sites": [["Ba", "2i", 0.2018, 0.2765, 0.4317], ["Zn", "2i", 0.2007, 0.1119, 0.8946], ["P", "2i", 0.2972, 0.7689, 0.2855], ["P", "2i", 0.2949, 0.6887, 0.8998], ["O", "2i", 0.0677, 0.8857, 0.2974], ["O", "2i", 0.1112, 0.8447, 0.9061], ["O", "2i", 0.2153, 0.5218, 0.7534], ["O", "2i", 0.2702, 0.6275, 0.0901], ["O", "2i", 0.2951, 0.6521, 0.426], ["O", "2i", 0.4315, 0.2311, 0.1031], ["O", "2i", 0.4559, 0.1087, 0.7033]], "relaxed_in": "r²SCAN", "starting_structure": "a measured one from the Crystallography Open Database"}, "ground_state": {"method": "r²SCAN", "program": "our DFT code", "energy_above_hull_meV_per_atom": 0, "magnetic_order": "none"}, "notes_on_the_results": {"notes": ["VASP then ran DD-RSH-CAM on three of the defect's structures and on the perfect cell, with the atoms held. Those are the states that were stable in r²SCAN or might become so, and the hybrid hasn't tested any other charge. The valence-band top is the perfect cell's highest level, moved by r²SCAN's step from its k-point to the true top, and the gap of 9.0 eV is DD-RSH-CAM's by our DFT code. DD-RSH-CAM's share of exact exchange falls from 100% at short range to 35% at long range, which is the inverse of the crystal's electronic permittivity, and is half way between at 0.3 Å.", "As the Fermi level rises through the gap, the defect's charge goes from +2 to +1, then 0. (+2/+1) lies 5.25 eV above the valence-band top and 3.72 eV below the conduction-band bottom. (+1/0) lies 6.12 eV above the valence-band top and 2.85 eV below the conduction-band bottom. No negative state was found to be stable in the gap.", "Counting from the valence-band top, the study from r²SCAN's energies, in HSE06's gap of 6.5 eV, has (+2/+1) at 3.22 eV; (+1/0) at 4.47 eV. That puts (+2/+1) 3.29 eV and (+1/0) 2.04 eV below HSE06's conduction-band bottom.", "At a charge of +2, it has 8 O at 2.42 to 2.93 Å and 2 P at 2.91 to 2.94 Å, and one O atom has moved 1.1 Å away from it. At a charge of +1, with one unpaired electron and 60% of the atoms' spin on one Zn, it has 6 O at 2.51 to 2.70 Å and 1 Zn at 2.92 Å, and one Zn atom has moved 2.2 Å away from it. At a charge of 0, it has 7 O at 2.51 to 3.05 Å and 1 Zn at 2.94 Å, and one Zn atom has moved 2.6 Å away from it.", "At a charge of 0, DD-RSH-CAM leaves a force of 1.8 eV/Å, net of any in the perfect cell, on an atom, so that state might gain up to some tenths of an eV by relaxing.", "No run was made at a negative charge, since the search stops where PBEsol shows no level of the defect's own for more electrons, so such a state isn't ruled out.", "Only its likeliest places were calculated, so a lower one may have been missed. At a charge of +1 and 0 it has pushed one Zn so far that it may have taken that atom's site, and left that atom as the interstitial. The two may then cost less apart. Only the nearest neighbours are listed, so longer bonds may be left out."], "on_the_method": {"known_error": "This sort of defect wasn't checked systematically, but donors' levels deeper than 0.1 eV were 0.4 eV from measured ones on average, and anion vacancies' 0.2 eV."}}, "run_times": {"this_property": ["Our DFT code, r²SCAN DFPT permittivity and Born charges with their ground state (22 atoms, 36 k-points, further k-points of its own for the field's response): 19 s on 16 vCPUs (AMD EPYC).", "Our DFT code, RPA@r²SCAN dielectric matrix at one q-point with its ground state (22 atoms, 2 k-points, 1,203 empty bands, 150 eV screening cutoff): 25 s on 16 vCPUs (AMD EPYC).", "Our DFT code, DD-RSH-CAM single point (22 atoms, 24 k-points): 1.7 min on 16 vCPUs (AMD EPYC).", "Our DFT code, DD-RSH-CAM's screened stand-in single point with band energies (22 atoms, 24 k-points, bands at 1 k-point): 2.0 min on 16 vCPUs (AMD EPYC).", "Our DFT code, r²SCAN single point (22 atoms, 36 k-points): 15 s on 4 vCPUs (AMD EPYC).", "Our DFT code, HSE06 single point with band energies (22 atoms, 24 k-points, bands at 1 k-point): 89 s on 16 vCPUs (AMD EPYC).", "Our DFT code, r²SCAN single point with band energies (22 atoms, 72 k-points, bands at 4 k-points): 10 s on 16 vCPUs (AMD EPYC).", "Our DFT code, r²SCAN DFPT Γ-point phonons, permittivity and Born charges with their ground state (22 atoms, 36 k-points, further k-points of its own for the field's response): 50 s on 16 vCPUs (AMD EPYC).", "pydefect, finite-size charge corrections, 9 runs: 2 to 3 s each on 4 vCPUs, summing to 20 s.", "Its runs, timed or not, include those on the perfect crystal, and the semilocal search for the defect's structures."]}}